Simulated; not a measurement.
{"formula": "SrLa3Co8P8", "space_group": "P4/mmm", "property": "magnetic moments under pressure", "method": {"name": "r²SCAN, from cells of slightly less and more volume with the shape and atoms relaxed, at 0 K", "program": "dft", "known_error": "In our tests of r²SCAN on three strongly magnetic metals, the net moment's fall with pressure was within 12% of the measured one in two of them, but three times too small in YFe₂, and in 29 crystals whose d ln m/d ln V was 1 or more, another meta-GGA found no magnetic order in half, and typically differed by a factor of two in the rest."}, "notes": ["The remaining notes are on the crystal's structure and ground state.", "r²SCAN puts the magnetic metals Cr, Fe and Co too low in energy beside many of their compounds, so one that has been made can seem unstable, most of all where that element is among its competing phases.", "r²SCAN can give a metal moments that are too large, or that the real one lacks, and can choose the wrong order."], "caution": "The crystal's structure or ground state is in some doubt; see the notes after the results.", "values": {"log_moment_slope_with_log_volume": 0.85, "hydrostatic_bulk_modulus_GPa": 109}, "structure": {"cell": {"a": 3.804, "c": 22.229}, "sites": [["Sr", "1a", 0, 0, 0], ["La", "1b", 0, 0, 0.5], ["La", "2h", 0.5, 0.5, 0.2532], ["Co", "4i", 0, 0.5, 0.1278], ["Co", "4i", 0, 0.5, 0.376], ["P", "2g", 0, 0, 0.1772], ["P", "2g", 0, 0, 0.3261], ["P", "2h", 0.5, 0.5, 0.0783], ["P", "2h", 0.5, 0.5, 0.4257]], "relaxed_in": "r²SCAN", "starting_structure": "a guess, made by putting other elements into another crystal's structure, and relaxing or resizing it with learned potentials"}, "ground_state": {"method": "r²SCAN", "program": "dft", "energy_above_hull_meV_per_atom": 2, "magnetic_order": "ferromagnetic", "kind_of_order_is_decided_in_this_method": false}, "notes_on_the_results": {"notes": ["With 2% less and more volume (steps of 0.02 in ln V), and the shape and atoms relaxed, in the same magnetic order, the pressure changes by +2.27 and −2.10 GPa, which is a bulk modulus of 109 GPa. Each 1% of volume changes a by 0.21% and c by 0.58%.", "The integral of the spin density's size, which is 0.33 μB per atom, changes by −1.57% when squeezed and by +1.85% when stretched, so d ln m/d ln V is 0.85. The net moment changes by −0.073 and +0.090 μB per formula unit.", "The remaining notes are on the crystal's structure and ground state.", "The magnetic order is undecided, since the lowest states are too close to rank with confidence."]}, "run_times": {"this_property": ["r²SCAN relaxation in a fixed cell, 7 runs (20 atoms, 324 k-points, spin-polarised): from 43 s (2 steps) to 73 s (4 steps) on 16 vCPUs (Intel Xeon), summing to 6.8 min."]}}